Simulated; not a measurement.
{"formula": "Au2BiSb", "space_group": "R-3m", "property": "Bader charges", "method": {"name": "r²SCAN+rVV10, with Bader's analysis of the density", "program": "our DFT code", "known_error": "In our tests on over 100 crystals, our DFT code's and VASP's mean charges of an element differed by 0.01 e in the median, and by about 0.3 e at most, in perchlorates, where our DFT code's match a calculation with all the electrons."}, "notes": ["A Bader charge is not an oxidation state: in a salt it's usually smaller, and in an alloy it also counts how the atoms share the space.", "Our own script averages the atoms' charges, and gives any maximum of the density on a bond between two like atoms of a non-metal or metalloid to those atoms.", "Electrons between the atoms, as in an electride, count as an atom's unless the density has a maximum there.", "The values leave out spin–orbit coupling."], "structure": {"cell": {"a": 4.079, "c": 19.885}, "sites": [["Au", "6c", 0, 0, 0.2446], ["Bi", "3a", 0, 0, 0], ["Sb", "3b", 0, 0, 0.5]], "relaxed_in": "r²SCAN+rVV10", "starting_structure": "a calculated one from the Alexandria database"}, "values": {"mean_charges_e": {"Au": -0.6, "Bi": 0.64, "Sb": 0.56}, "mean_basin_volumes_Å3": {"Au": 24.4, "Bi": 24.6, "Sb": 22.1}}, "ground_state": {"method": "r²SCAN+rVV10", "program": "our DFT code", "energy_above_hull_meV_per_atom": 31, "magnetic_order": "none"}, "run_times": {"this_property": ["Our DFT code, r²SCAN+rVV10 single point with Bader charges (4 atoms, 2,560 k-points): 31 s on 4 vCPUs (AMD EPYC)."]}}